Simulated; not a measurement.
{"formula": "YAuOTe", "space_group": "Cmme", "property": "Bader charges", "method": {"name": "r²SCAN, with Bader's analysis of the density", "program": "our DFT code", "known_error": "In our tests on over 100 crystals, our DFT code's and VASP's mean charges of an element differed by 0.01 e in the median, and by about 0.3 e at most, in perchlorates, where our DFT code's match a calculation with all the electrons."}, "notes": ["A Bader charge is not an oxidation state: in a salt it's usually smaller, and in an alloy it also counts how the atoms share the space.", "Our own script averages the atoms' charges, and gives any maximum of the density on a bond between two like atoms of a non-metal or metalloid to those atoms.", "The values leave out spin–orbit coupling.", "The remaining notes are on the crystal's structure and ground state.", "With spin–orbit coupling a gap in r²SCAN is usually too narrow, so it needn't be nearer the real one than the gap without."], "caution": "The crystal's structure or ground state is in some doubt; see the notes after the results.", "structure": {"cell": {"a": 5.683, "b": 5.715, "c": 10.326}, "sites": [["Y", "4g", 0, 0.25, 0.3975], ["Au", "4e", 0.25, 0.25, 0], ["O", "4b", 0.25, 0, 0.5], ["Te", "4g", 0, 0.25, 0.779]], "relaxed_in": "r²SCAN", "starting_structure": "a calculated one from the Open Quantum Materials Database"}, "values": {"mean_charges_e": {"Y": 2.13, "Au": -0.07, "O": -1.44, "Te": -0.62}, "mean_basin_volumes_Å3": {"Y": 14.1, "Au": 22.1, "O": 13.5, "Te": 34.2}}, "ground_state": {"method": "r²SCAN", "program": "our DFT code", "energy_above_hull_meV_per_atom": 80, "magnetic_order": "none"}, "notes_on_the_results": {"notes": ["The remaining notes are on the crystal's structure and ground state.", "Without spin–orbit coupling, a narrow gap in r²SCAN of a compound of Sb, Te, Hg or Tl can be too wide as well as too narrow."]}, "run_times": {"this_property": ["Our DFT code, r²SCAN single point with Bader charges (8 atoms, 256 k-points): 15 s on 4 vCPUs (AMD EPYC)."]}}